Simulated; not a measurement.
{"film": "amorphous In–Ga–Zn oxide (In:Ga:Zn = 1:1:4)", "defect": "an oxygen vacancy", "method": "Plane-wave PAW DFT in VASP 6.6.1, with the potentials In_d, Ga_d_GW, Zn, O and H, at 450 eV, in a periodic amorphous cell of about 72 metal atoms, made self-consistent at the one k-point (¼, ¼, ¼). Each run begins with a rough one in PBEsol, which in a charged cell gives a BRMIX warning, as it starts from neutral atoms. Every run is a single point at a structure that r²SCAN relaxed in our DFT code, in a cell that a learned potential had quenched. A defect's structure is a minimum from a search about one site. It needn't be the lowest there, nor its charge the stable one. The cell has one defect for about 100 O, and a uniform background cancels any charge. Its O are matched to the perfect film's by the least movement, which also names any vacant site, and a distance from the defect is from the nearest of that site and its H. r²SCAN and LAK are meta-GGAs, and HSE06 is a screened hybrid. A hyperfine coupling, as ESR or ENDOR sees it, is between the cell's one unpaired electron and a nucleus, with the atoms at rest, scalar relativity and no spin–orbit coupling. It has an isotropic (Fermi contact) part and a dipolar one, and its principal values include both. The core's polarisation is included for O, and left out for the metals. The nuclear g-factors are 5.586 for ¹H, −0.758 for ¹⁷O, 1.231 for ¹¹⁵In, 1.344 for ⁶⁹Ga and 0.350 for ⁶⁷Zn, from PySCF's table. An atom's spin is that within its own sphere, so the atoms' spins add up to less than one, and H's small sphere holds only about 37% of a neutral H atom's. The spread is the share of the atoms over which the spin lies, by the participation ratio of their spins' sizes. The pattern's standard deviation is that in field of all the ESR lines together, resolved splittings included, from the couplings of all the cell's In, Ga and H, taken as those isotopes, over all directions, at a g of 2 and in a much greater field. It isn't one line's width, and where one nucleus gives most of it, ESR may see separate lines. In, Ga and Zn count as bonded to O within 2.65, 2.35 and 2.5 Å, and to H within 2.45, 2.2 and 2.25, and H to O within 1.3.", "film's_making": "The film is modelled by 6 cubic, periodic and stoichiometric cells of 156 atoms, with no surface and no hydrogen of their own. A learned potential cooled each from a melt, at 10 K/ps from 1,900 to 700 K, at no pressure. 2 more of this film's cells were dropped for beginning to crystallise. r²SCAN relaxed the cells to zero pressure, though a cube keeps a shear stress of about 1 GPa, and aged them: it put a vacancy (neutral, and +2) or a proton at each O, or a hydride beside each metal atom, relaxed, undid that and relaxed again, and kept any form that was over 0.04 eV lower with no O–O or metal–metal bond. A wider search can still find lower ones. A sputtered or ALD film isn't made so, and its structure may differ.", "known_errors": "Such a form is almost never the stable one, and many sites have none. Of about 2,100, 99% lay over the mean of the two neighbouring charges in HSE06, and a neutral H atom by 1.7 to 3.2 eV. In eight small radicals in r²SCAN, each element's largest principal values were on average within 3% of those of PySCF with all electrons. In another, whose spin lies in a p orbital of O, r²SCAN's isotropic part there was 50% too large, and HSE06's 4%. At a Zn with spin in its d shell, the core's term that is left out can exceed the isotropic coupling. In six defects' cells in r²SCAN, four k-points moved the largest isotropic coupling by at most 3%, though in three the gap closed, so a larger cell, which wasn't tried, might not hold the electron so. LAK's and HSE06's values are at r²SCAN's structure, and would differ at their own. No second code has repeated a film.", "lab_check": "Against the largest principal values at ten nuclei, of interstitial Zn in ZnSe, H in CaF₂, muonium in MgO and the radicals ZnH, GaO and InO, HSE06's median miss was 5%, with eight within 30%, which passes our bars of 15% and three quarters. r²SCAN's was 5%, and LAK's 6%. But the only Ga and In among them, in GaO and InO, were 46 and 68% too small in HSE06, 30 and 44% in r²SCAN, and 10 and 12% in LAK. We found no measured coupling of a vacancy, or in a film.", "series": "Hyperfine couplings: oxygen vacancies in amorphous In–Ga–Zn oxide (In:Ga:Zn = 1:1:4)", "cell": {"name": "cell 2, site 110", "atoms_with_no_defect": "In12 Ga12 Zn48 O84", "side_Å": 12.43, "film's_density_g/cm³": 5.7}, "charge": "+1", "metals_about_the_vacant_site_in_the_perfect_film": "Zn4", "atoms_within_4_Å_of_the_defect_or_described_below,_by_their_numbers_in_this_cell,_xyz_in_Å": "the vacant site: 0.00 0.00 0.00; Zn 66: -0.08 -0.62 1.80; Zn 34: 2.05 0.29 0.15; Zn 27: 0.39 -2.09 -0.80; O 115: 0.44 -2.44 1.08; O 72: 1.99 2.01 -0.81; O 87: -1.27 1.99 -1.87; O 117: -1.86 -1.33 2.03; Zn 68: -2.77 0.93 -1.02; In 9: 0.72 2.17 -2.59; O 142: 0.36 0.22 3.47; O 76: 2.86 0.88 1.83; O 101: -1.00 -2.71 -1.99; O 148: 1.70 -2.24 -2.14; O 90: 3.49 -0.60 -0.86; Zn 60: -1.37 -3.21 1.49; O 119: 0.58 3.16 2.04; O 103: -2.94 2.48 0.24; Zn 56: 1.61 1.76 3.04; Zn 40: 1.90 3.41 0.56; O 102: -3.95 -0.29 -0.04; In 7: -1.56 3.26 1.69; In 4: -0.85 1.50 4.72", "about_this_form": ["A wider search in r²SCAN has since found a lower form at this site and charge.", "The perfect film here is a lower form of the cell, to which the search for this defect led."], "electrons": "one more than O²⁻, OH⁻, H⁻ and H₂ need", "spin's_spread": {"r²SCAN": 0.067, "LAK": 0.065, "HSE06": 0.054}, "atom_with_the_most_spin_in_its_sphere": {"r²SCAN": "Zn 34", "LAK": "Zn 34", "HSE06": "Zn 34"}, "nuclei,_which_are_any_H_and_the_atoms_with_the_most_spin_or_contact_density": [{"nucleus": "⁶⁷Zn of atom 34", "neighbours": "O at 1.95, 1.96 and 1.97 Å; nearest metal Zn at 2.84 Å", "from_the_defect_Å": 2.08, "in_the_perfect_film": "O at 1.97, 1.98, 1.98 and 2.00 Å; nearest metal Zn at 2.97 Å", "moved_from_there_Å": 0.21, "spin_in_s,_p_and_d": {"r²SCAN": "0.052 0.051 0.001", "LAK": "0.055 0.054 -0.001", "HSE06": "0.058 0.053 0.001"}, "isotropic_coupling_MHz": {"r²SCAN": 236, "LAK": 237, "HSE06": 253}, "principal_values_MHz": {"r²SCAN": [227, 227, 254], "LAK": [227, 227, 257], "HSE06": [243, 243, 272]}}, {"nucleus": "¹⁷O of atom 115", "neighbours_(and_how_many_O_each_metal_has)": "Zn at 1.91 Å (3 O), Zn at 1.97 Å (4 O), Zn at 2.01 Å (4 O), Zn at 2.03 Å (3 O)", "from_the_defect_Å": 2.7, "in_the_perfect_film": "Zn at 1.93 Å (4 O), Zn at 1.95 Å (4 O), Zn at 2.02 Å (4 O), Zn at 2.07 Å (4 O)", "moved_from_there_Å": 0.04, "spin_in_s,_p_and_d": {"r²SCAN": "0.010 0.084 0.000", "LAK": "0.010 0.088 0.000", "HSE06": "0.011 0.083 0.000"}, "isotropic_coupling_MHz": {"r²SCAN": -92, "LAK": -94, "HSE06": -96}, "principal_values_MHz": {"r²SCAN": [-75, -75, -125], "LAK": [-78, -78, -126], "HSE06": [-79, -79, -130]}}, {"nucleus": "⁶⁷Zn of atom 66", "neighbours": "O at 1.92, 1.94 and 2.03 Å; nearest metal Zn at 2.84 Å", "from_the_defect_Å": 1.9, "in_the_perfect_film": "O at 1.92, 1.95, 1.97 and 2.07 Å; nearest metal Zn at 2.87 Å", "moved_from_there_Å": 0.09, "spin_in_s,_p_and_d": {"r²SCAN": "0.037 0.037 0.009", "LAK": "0.036 0.038 0.009", "HSE06": "0.040 0.038 0.009"}, "isotropic_coupling_MHz": {"r²SCAN": 166, "LAK": 158, "HSE06": 175}, "principal_values_MHz": {"r²SCAN": [156, 161, 180], "LAK": [148, 152, 173], "HSE06": [166, 170, 190]}}, {"nucleus": "¹⁷O of atom 76", "neighbours_(and_how_many_O_each_metal_has)": "Zn at 1.91 Å (4 O), Zn at 1.94 Å (4 O), Zn at 1.95 Å (3 O), Zn at 2.09 Å (4 O)", "from_the_defect_Å": 3.51, "in_the_perfect_film": "Zn at 1.92 Å (4 O), Zn at 1.94 Å (4 O), Zn at 1.98 Å (4 O), Zn at 2.13 Å (4 O)", "moved_from_there_Å": 0.1, "spin_in_s,_p_and_d": {"r²SCAN": "0.004 0.040 0.000", "LAK": "0.003 0.040 0.000", "HSE06": "0.004 0.036 0.000"}, "isotropic_coupling_MHz": {"r²SCAN": -30.8, "LAK": -31.7, "HSE06": -32.3}, "principal_values_MHz": {"r²SCAN": [-22.9, -22.9, -46.6], "LAK": [-24.1, -24.3, -46.7], "HSE06": [-24.9, -25.1, -46.9]}}, {"nucleus": "⁶⁷Zn of atom 27", "neighbours": "O at 1.88, 1.91 and 1.93 Å; nearest metal Zn at 2.87 Å", "from_the_defect_Å": 2.27, "in_the_perfect_film": "O at 1.93, 1.96, 2.02 and 2.02 Å; nearest metal Zn at 2.94 Å", "moved_from_there_Å": 0.31, "spin_in_s,_p_and_d": {"r²SCAN": "0.002 0.008 0.014", "LAK": "0.000 0.007 0.015", "HSE06": "0.003 0.009 0.012"}, "isotropic_coupling_MHz": {"r²SCAN": 8.7, "LAK": -1.0, "HSE06": 12.8}, "principal_values_MHz": {"r²SCAN": [3.9, 8.0, 14.2], "LAK": [-2.1, 5.2, -6.2], "HSE06": [8.2, 11.8, 18.5]}}, {"nucleus": "¹¹⁵In of atom 4", "neighbours": "O at 2.06, 2.14, 2.15, 2.16 and 2.36 Å; nearest metal Zn at 2.99 Å", "from_the_defect_Å": 5.03, "in_the_perfect_film": "O at 2.06, 2.15, 2.15, 2.16 and 2.37 Å; nearest metal Zn at 3.01 Å", "moved_from_there_Å": 0.04, "spin_in_s,_p_and_d": {"r²SCAN": "0.002 0.001 0.000", "LAK": "0.002 0.001 0.000", "HSE06": "0.002 0.001 0.000"}, "isotropic_coupling_MHz": {"r²SCAN": 63.1, "LAK": 44.4, "HSE06": 54.8}, "principal_values_MHz": {"r²SCAN": [61.8, 62.1, 65.2], "LAK": [43.1, 43.5, 46.5], "HSE06": [53.5, 53.8, 57.1]}}], "ESR_pattern's_standard_deviation_mT": {"whole": {"r²SCAN": 7.1, "LAK": 4.9, "HSE06": 5.9}, "without_the_nucleus_that_adds_most": {"r²SCAN": 2.8, "LAK": 1.9, "HSE06": 1.8}}, "run_times": ["r²SCAN single point with spin, and hyperfine couplings, in VASP (155 atoms): 2,148 s on 16 vCPUs (AMD EPYC).", "LAK single point with spin, and hyperfine couplings, in VASP (155 atoms): 1,921 s on 16 vCPUs (Intel Xeon).", "HSE06 single point with spin, and hyperfine couplings, in VASP (155 atoms): 2,788 s on 32 vCPUs (AMD EPYC)."]}